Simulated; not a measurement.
{"formula": "Si", "crystal": "Si", "space_group": "Fd-3m", "property": "how much a point defect lowers the lattice thermal conductivity", "of": {"defect": "F between the atoms", "charge": -1, "unpaired_electrons": 0, "masses_amu": {"F": 19.0}, "1e20_per_cm3_as_percent_of_the_atoms": 0.2}, "series": ["Defects between the atoms in Si, at a charge of −1, as scatterers of heat", "F between the atoms in Si, at each charge, as a scatterer of heat", "F between the atoms in different crystals, at a charge of −1, as a scatterer of heat"], "method": {"programs": "VASP 6.6.1 for the forces, phono3py 4.13 for three-phonon scattering and the Boltzmann equation, FourPhonon 1.3 for four-phonon scattering, and our own scripts for the sum over the three lowest branches, isotope scattering (by Tamura's formula), relaxations, force constants and T-matrix", "steps": ["The defect's spin and starting structure were taken from a separate search of ours in VASP, among several structures. By that search's energies in r²SCAN, set against HSE06's band edges, this is its stable charge for Fermi levels from 0.79 to 1.14 eV above the valence-band top, in a gap of 1.14 eV.", "It was relaxed in r²SCAN in supercells of 64 and 216 sites, and from r²SCAN's structure in HSE06 and in PBEsol in 64, each at that method's own lattice constants, in a uniform background charge. Since one k-point can distort a defect in the small supercell, r²SCAN relaxed it there with 4 symmetric ones, and the force that one alone then leaves was taken out of the other two methods' relaxations. Its distances and stretching constants are given for the large supercell in r²SCAN, and for the small one in the other two.", "In each of those, force constants were calculated for the guest and its first neighbours, and for any far-moved or spin-bearing atoms and their neighbours, by moves of ±0.02 Å, with symmetry used for equivalent atoms. HSE06 and PBEsol take the change from the small supercell to the large one from r²SCAN. Further out, to about 11 Å, the change in the force constants comes from the defect's strain and the pure crystal's third-order constants.", "Each phonon's rate of scattering is the T-matrix's, which holds to all orders for one defect in an endless crystal (after Mingo and others, 2010). It's averaged over the defect's orientations, multiplied by the concentration, and added to the phonon's other rates. A rate that is given for a frequency is a weighted mean over the phonons within about 12% of it, each scaled to it as the fourth power (or within about 20% and as the square, for the pure crystal's). So near a sharp resonance it can be far from the rate at that very frequency. Mass and bonds interfere, so their separate parts don't add up to the whole. A resonance here is a frequency at which one scattering channel's phase shift rises through an odd multiple of π/2, where that channel scatters as strongly as it can. It may be sharp or very broad, and is counted only if the shift goes on by at least 0.1π before it falls back. The shifts are found with the crystal's spectrum smoothed over about 0.2% of its highest frequency, so a resonance that needs a sharper feature of that spectrum, such as a flat band's edge, isn't counted. In 200 tests on coarser grids of frequencies and wavevectors, 96% gave the same result within 3%. In the others the lowest resonance moved by up to 60%, or was found on only one grid.", "The pure crystal was relaxed in each method, at 0 K and with no thermal expansion. HSE06's was relaxed in r²SCAN with the hybrid's change in the forces and stress added, as found in a supercell of 64 atoms.", "Its harmonic force constants come from moving each atom by ±0.02 Å, in r²SCAN in a supercell of 216 atoms. HSE06's and PBEsol's are those, plus the method's own difference from r²SCAN in 64 atoms. Each supercell has one k-point, away from Γ, and a cutoff of 420 eV.", "Its third- and fourth-order constants were fitted to the forces in small, randomly shaken supercells, in r²SCAN and in PBEsol. HSE06 has no fit of its own. It takes r²SCAN's, with the third order multiplied by 1.02, the ratio of the two methods' cubic forces in one shaken supercell.", "The conductivity is the lattice's alone, with three-phonon, four-phonon and natural isotope scattering, and is a mean over directions unless one is named. Relaxation times were summed over a mesh of 29,791 wavevectors, except in the three lowest branches, which our own script summed over 6,000 distinct ones that crowd towards Γ. There the three- and four-phonon rates are interpolated, with the three-phonon ones near Γ calculated on meshes two and four times as fine. For longer waves than were calculated, both are taken to fall as the square of the frequency. What the full solution of the Boltzmann equation adds to the relaxation times' result was taken from a mesh of 9,261 wavevectors, and the tunnelling between branches was added."], "known_error": "This method missed our pass mark against measurements at 300 K. For 11 impurities that give few free carriers, r²SCAN's added thermal resistivity is typically off by a factor of 1.6, either way, where the mark was 1.5. The worst three are off by 2.5 to 3, and the conductivity itself typically by 22%. Of 21 pairs of their samples that differ clearly, 15 are in the right order. A twelfth impurity gave no result. No interstitial is in that check. It's much worse for dopants that give free carriers. For five in Si, 3C-SiC and GaN, the measured added resistivity is typically four times r²SCAN's, and can be far more, probably because the carriers' own scattering is left out. So these values aren't those of a crystal with that many free carriers. The change in the force constants is cut off beyond the nearest atoms, in every method alike. Against r²SCAN's own forces for a frozen sound wave, on ten dopants, that put the bonds' part of the scattering off by about 10% in the middle of the acoustic band, and by a typical factor of 1.5 (2.7 at worst) at the lowest frequencies tested, either way. Against published calculations of 12 defects, r²SCAN's added resistivity is within 40% for nine. For three shallow dopants it's about two to four times smaller than theirs, which we haven't explained."}, "results": {"r²SCAN": {"mean_conductivity_at_300_K_without_free_carriers_W_per_m_K": {"pure": 159, "1e17 per cm³": 159, "1e18 per cm³": 156, "1e19 per cm³": 142, "1e20 per cm³": 99.0, "1e21 per cm³": 50.6}, "defects_per_cm3_that_lower_it_by": {"a tenth": 9.4e+18, "half": 2.4e+20}, "with_1e20_defects_per_cm3": {"fall_at_300_K_percent": 38, "added_thermal_resistivity_at_300_K_m_K_per_kW": 3.8, "conductivity_at_300_K_with_part_of_the_scattering_W_per_m_K": {"the change of the bonds alone, as if the guest had no mass": 111}, "other_conductivities_W_per_m_K": {"at 200 K": {"pure": 285, "with_defects": 157}, "at 400 K": {"pure": 110, "with_defects": 74.4}, "at 600 K": {"pure": 67.1, "with_defects": 49.8}, "with boundaries that limit free paths to 20 nm, at 300 K": {"pure": 17.9, "with_defects": 14.4}, "with boundaries that limit free paths to 100 nm, at 300 K": {"pure": 46.2, "with_defects": 29.1}, "with boundaries that limit free paths to 1000 nm, at 300 K": {"pure": 95.0, "with_defects": 51.0}}, "below_which_half_of_the_heat_is_carried_by_relaxation_times_at_300_K": {"frequency_THz": {"pure": 3.1}, "free_path_nm": {"pure": 370}}, "mean_scattering_rates_of_phonons_at_300_K_per_ns": {"1 THz": {"by_the_defects": 0.043, "by_their_bonds_alone": 0.03, "in_the_pure_crystal": 0.95}, "1.5 THz": {"by_the_defects": 0.27, "by_their_bonds_alone": 0.18, "in_the_pure_crystal": 2.5}, "2 THz": {"by_the_defects": 1.3, "by_their_bonds_alone": 0.8, "in_the_pure_crystal": 5.5}, "3 THz": {"by_the_defects": 170, "by_their_bonds_alone": 97, "in_the_pure_crystal": 14}, "4 THz": {"by_the_defects": 83, "by_their_bonds_alone": 110, "in_the_pure_crystal": 41}, "6 THz": {"by_the_defects": 140, "by_their_bonds_alone": 55, "in_the_pure_crystal": 53}}}, "lowest_resonance": {"frequency_THz": 2.9}, "the_guest's_neighbours": [{"to": "4 Si", "distance_Å": 2.33, "stretching_constant_eV_per_Å2": -0.9}, {"to": "6 Si", "distance_Å": 2.75, "stretching_constant_eV_per_Å2": 1.1}], "principal_stiffnesses_against_moving_that_atom_alone_eV_per_Å2": {"F": [2.3, 2.3, 2.3]}}, "HSE06": {"mean_conductivity_at_300_K_without_free_carriers_W_per_m_K": {"pure": 167, "1e17 per cm³": 167, "1e18 per cm³": 165, "1e19 per cm³": 150, "1e20 per cm³": 105, "1e21 per cm³": 53.6}, "defects_per_cm3_that_lower_it_by": {"a tenth": 9.6e+18, "half": 2.5e+20}, "with_1e20_defects_per_cm3": {"fall_at_300_K_percent": 37, "added_thermal_resistivity_at_300_K_m_K_per_kW": 3.5, "conductivity_at_300_K_with_part_of_the_scattering_W_per_m_K": {"the change of the bonds alone, as if the guest had no mass": 117}, "other_conductivities_W_per_m_K": {"at 200 K": {"pure": 302, "with_defects": 167}, "at 400 K": {"pure": 116, "with_defects": 79.0}, "at 600 K": {"pure": 70.9, "with_defects": 53.0}, "with boundaries that limit free paths to 20 nm, at 300 K": {"pure": 18.1, "with_defects": 14.6}, "with boundaries that limit free paths to 100 nm, at 300 K": {"pure": 46.6, "with_defects": 29.5}, "with boundaries that limit free paths to 1000 nm, at 300 K": {"pure": 97.0, "with_defects": 52.2}}, "below_which_half_of_the_heat_is_carried_by_relaxation_times_at_300_K": {"frequency_THz": {"pure": 3.0}, "free_path_nm": {"pure": 440}}, "mean_scattering_rates_of_phonons_at_300_K_per_ns": {"1 THz": {"by_the_defects": 0.042, "by_their_bonds_alone": 0.029, "in_the_pure_crystal": 0.88}, "1.5 THz": {"by_the_defects": 0.26, "by_their_bonds_alone": 0.17, "in_the_pure_crystal": 2.3}, "2 THz": {"by_the_defects": 1.2, "by_their_bonds_alone": 0.78, "in_the_pure_crystal": 5.0}, "3 THz": {"by_the_defects": 170, "by_their_bonds_alone": 100, "in_the_pure_crystal": 13}, "4 THz": {"by_the_defects": 84, "by_their_bonds_alone": 110, "in_the_pure_crystal": 39}, "6 THz": {"by_the_defects": 140, "by_their_bonds_alone": 55, "in_the_pure_crystal": 56}}}, "lowest_resonance": {"frequency_THz": 2.9}, "the_guest's_neighbours": [{"to": "4 Si", "distance_Å": 2.33, "stretching_constant_eV_per_Å2": -0.9}, {"to": "6 Si", "distance_Å": 2.75, "stretching_constant_eV_per_Å2": 1.1}], "principal_stiffnesses_against_moving_that_atom_alone_eV_per_Å2": {"F": [2.4, 2.4, 2.4]}}, "PBEsol": {"mean_conductivity_at_300_K_without_free_carriers_W_per_m_K": {"pure": 127, "1e17 per cm³": 127, "1e18 per cm³": 126, "1e19 per cm³": 117, "1e20 per cm³": 84.7, "1e21 per cm³": 44.1}, "defects_per_cm3_that_lower_it_by": {"a tenth": 1.2e+19, "half": 3.2e+20}, "with_1e20_defects_per_cm3": {"fall_at_300_K_percent": 34, "added_thermal_resistivity_at_300_K_m_K_per_kW": 4.0, "conductivity_at_300_K_with_part_of_the_scattering_W_per_m_K": {"the change of the bonds alone, as if the guest had no mass": 93.0}, "other_conductivities_W_per_m_K": {"at 200 K": {"pure": 231, "with_defects": 134}, "at 400 K": {"pure": 87.3, "with_defects": 62.7}, "at 600 K": {"pure": 52.9, "with_defects": 41.6}, "with boundaries that limit free paths to 20 nm, at 300 K": {"pure": 15.3, "with_defects": 12.6}, "with boundaries that limit free paths to 100 nm, at 300 K": {"pure": 36.2, "with_defects": 24.3}, "with boundaries that limit free paths to 1000 nm, at 300 K": {"pure": 73.1, "with_defects": 42.8}}, "below_which_half_of_the_heat_is_carried_by_relaxation_times_at_300_K": {"frequency_THz": {"pure": 2.6}, "free_path_nm": {"pure": 540}}, "mean_scattering_rates_of_phonons_at_300_K_per_ns": {"1 THz": {"by_the_defects": 0.056, "by_their_bonds_alone": 0.039, "in_the_pure_crystal": 1.1}, "1.5 THz": {"by_the_defects": 0.36, "by_their_bonds_alone": 0.25, "in_the_pure_crystal": 2.8}, "2 THz": {"by_the_defects": 2.1, "by_their_bonds_alone": 1.3, "in_the_pure_crystal": 6.3}, "3 THz": {"by_the_defects": 62, "by_their_bonds_alone": 140, "in_the_pure_crystal": 21}, "4 THz": {"by_the_defects": 74, "by_their_bonds_alone": 72, "in_the_pure_crystal": 66}, "6 THz": {"by_the_defects": 120, "by_their_bonds_alone": 51, "in_the_pure_crystal": 84}}}, "lowest_resonance": {"frequency_THz": 2.7}, "the_guest's_neighbours": [{"to": "4 Si", "distance_Å": 2.32, "stretching_constant_eV_per_Å2": -0.7}, {"to": "6 Si", "distance_Å": 2.75, "stretching_constant_eV_per_Å2": 1.0}], "principal_stiffnesses_against_moving_that_atom_alone_eV_per_Å2": {"F": [2.2, 2.2, 2.2]}}}, "agreement": "At 300 K, 1e20 of these defects per cm³ lower the mean conductivity by 38% in r²SCAN, 37% in HSE06 and 34% in PBEsol. So the methods agree closely on the added resistivity, whose largest value is 1.12 times the smallest. The lowest resonance is at 2.9 THz in r²SCAN, 2.9 THz in HSE06 and 2.7 THz in PBEsol.", "structure": {"host": {"cell_in_Å": {"r²SCAN": {"a": 5.44}, "HSE06": {"a": 5.432}, "PBEsol": {"a": 5.436}}, "sites_in_r²SCAN": [["Si", "8a", 0.125, 0.125, 0.125]], "origin_choice": 2, "starting_structure": "a measured one from the Crystallography Open Database"}, "the_guest's_place_in_r²SCAN_as_fractions_of_the_cell": [0.875, 0.375, 0.875], "nearby_atoms_in_r²SCAN_in_Å_from_the_guest_with_x_along_a_and_y_in_the_plane_of_a_and_b": [["F", 0.0, 0.0, 0.0], ["Si", 1.35, -1.35, 1.35], ["Si", 1.35, 1.35, -1.35], ["Si", -1.35, -1.35, -1.35], ["Si", -1.35, 1.35, 1.35], ["Si", 2.75, 0.0, 0.0], ["Si", 0.0, -2.75, 0.0], ["Si", 0.0, 0.0, -2.75], ["Si", 0.0, 0.0, 2.76], ["Si", 0.0, 2.76, 0.0], ["Si", -2.76, 0.0, 0.0]]}, "notes": {"on all the methods": ["These values are for this defect alone, spread at random, with no clusters or precipitates. The higher concentrations may be far more than the crystal can dissolve.", "A charged defect comes with free carriers or with other defects that balance its charge, and their own scattering is left out, as is any heat that carriers conduct. For a shallow dopant, the free carriers can scatter more than the dopant does.", "Spin–orbit coupling is left out.", "In r²SCAN, the added resistivity at 1e20 per cm³ changes by 2% without the finest mesh of wavevectors, by relaxation times.", "The pure crystal's own force constants and scattering rates were calculated once beforehand, in 83 core-hours, which the runs below leave out.", "VASP prints its BRMIX warning once in a charged cell's first, rough run, since that starts from neutral atoms' density. That one is harmless."], "on r²SCAN": ["Left free, it lost some of the symmetry of r²SCAN's structure in the small supercell, but gained under 1 meV by that. The single k-point lacks that symmetry too and is the likely cause, so it was relaxed again with the symmetry held, and that is the structure used."], "on PBEsol": ["Left free, it lost some of the symmetry of r²SCAN's structure in the small supercell, but gained under 1 meV by that. The single k-point lacks that symmetry too and is the likely cause, so it was relaxed again with the symmetry held, and that is the structure used."]}, "run_times": ["r²SCAN relaxation in VASP, 3 runs (65 to 217 atoms): 325 to 1,941 s each on 32 vCPUs (AMD EPYC, Intel Xeon).", "r²SCAN relaxation in VASP (65 atoms): 67 s on 16 vCPUs (AMD EPYC).", "r²SCAN force constants in VASP (65 atoms): 608 s on 16 vCPUs (AMD EPYC).", "the change in the force constants, and the supercell's stability, 4 runs: 2 s each on 4 vCPUs (AMD EPYC, Intel Xeon).", "r²SCAN force constants in VASP, 3 runs (217 atoms): 1,348 to 1,940 s each on 32 vCPUs (AMD EPYC, Intel Xeon).", "the T-matrix, and the Boltzmann equation in phono3py, 3 runs: 274 to 384 s each on 16 vCPUs (AMD EPYC, Intel Xeon).", "the scattering's phase shifts, for any resonances, 3 runs: 89 to 90 s each on 16 vCPUs (AMD EPYC).", "HSE06 relaxation in VASP (65 atoms): 358 s on 16 vCPUs (AMD EPYC).", "HSE06 force constants in VASP (65 atoms): 1,405 s on 16 vCPUs (Intel Xeon).", "PBEsol relaxation in VASP, 2 runs (65 atoms): 46 to 70 s each on 16 vCPUs (AMD EPYC).", "PBEsol force constants in VASP (65 atoms): 278 s on 16 vCPUs (AMD EPYC)."]}